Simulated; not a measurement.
{"formula": "ZnO", "crystal": "ZnO", "space_group": "P6_3mc", "property": "how much a point defect lowers the lattice thermal conductivity", "of": {"defect": "Ca on Zn's site", "site": "2b (0.3333, 0.6667, -0.0003)", "charge": 0, "unpaired_electrons": 0, "guest's_distance_from_that_site_in_r²SCAN_Å": 0.06, "masses_amu": {"Ca": 40.1, "Zn": 65.4}, "1e20_per_cm3_as_percent_of_the_atoms": 0.12}, "series": ["Defects on Zn's site in ZnO, at a charge of 0, as scatterers of heat", "Ca on Zn's site in ZnO, at each charge, as a scatterer of heat", "Ca on Zn's site in different crystals, at a charge of 0, as a scatterer of heat"], "method": {"programs": "VASP 6.6.1 for the forces, phono3py 4.13 for three-phonon scattering and the Boltzmann equation, FourPhonon 1.3 for four-phonon scattering, and our own scripts for the sum over the three lowest branches, isotope scattering (by Tamura's formula), relaxations, force constants and T-matrix", "steps": ["The defect's spin and starting structure were taken from a separate search of ours in VASP, among several structures. By that search's energies in r²SCAN, set against HSE06's band edges, this is its stable charge for Fermi levels from 0 to 2.54 eV above the valence-band top, in a gap of 2.54 eV.", "It was relaxed in r²SCAN in supercells of 72 and 192 sites, and from r²SCAN's structure in HSE06 and in PBEsol in 72, each at that method's own lattice constants. Since one k-point can distort a defect in the small supercell, r²SCAN relaxed it there with 3 symmetric ones, and the force that one alone then leaves was taken out of the other two methods' relaxations. Its distances and stretching constants are given for the large supercell in r²SCAN, and for the small one in the other two.", "In each of those, force constants were calculated for the guest and its first neighbours, and for any far-moved or spin-bearing atoms and their neighbours, by moves of ±0.02 Å, with symmetry used for equivalent atoms. In r²SCAN's small supercell that was done for the nearest 18 atoms, out to about the second neighbours, and every method takes the outer ones' part from there. HSE06 and PBEsol take the change from the small supercell to the large one from r²SCAN. Further out, to about 9 Å, the change in the force constants comes from the defect's strain and the pure crystal's third-order constants.", "Each phonon's rate of scattering is the T-matrix's, which holds to all orders for one defect in an endless crystal (after Mingo and others, 2010). It's averaged over the defect's orientations, multiplied by the concentration, and added to the phonon's other rates. A rate that is given for a frequency is a weighted mean over the phonons within about 12% of it, each scaled to it as the fourth power (or within about 20% and as the square, for the pure crystal's). So near a sharp resonance it can be far from the rate at that very frequency. Mass and bonds interfere, so their separate parts don't add up to the whole. A resonance here is a frequency at which one scattering channel's phase shift rises through an odd multiple of π/2, where that channel scatters as strongly as it can. It may be sharp or very broad, and is counted only if the shift goes on by at least 0.1π before it falls back. The shifts are found with the crystal's spectrum smoothed over about 0.2% of its highest frequency, so a resonance that needs a sharper feature of that spectrum, such as a flat band's edge, isn't counted. In 200 tests on coarser grids of frequencies and wavevectors, 96% gave the same result within 3%. In the others the lowest resonance moved by up to 60%, or was found on only one grid.", "The pure crystal was relaxed in each method, at 0 K and with no thermal expansion. HSE06's was relaxed in r²SCAN with the hybrid's change in the forces and stress added, as found in a supercell of 72 atoms.", "Its harmonic force constants come from moving each atom by ±0.02 Å, in r²SCAN in a supercell of 192 atoms. HSE06's and PBEsol's are those, plus the method's own difference from r²SCAN in 72 atoms. Each supercell has one k-point, away from Γ, and a cutoff of 420 eV. The dipoles' long-range part has VASP's Born charges in PBEsol, and the electronic permittivity in r²SCAN from our DFT code. It's multiplied by 1.09 in HSE06 and 0.88 in PBEsol, as fitted to their distant force constants.", "Its third- and fourth-order constants were fitted to the forces in small, randomly shaken supercells, in r²SCAN and in PBEsol. HSE06 has no fit of its own. It takes r²SCAN's, with the third order multiplied by 0.94, the ratio of the two methods' cubic forces in one shaken supercell.", "The conductivity is the lattice's alone, with three-phonon, four-phonon and natural isotope scattering, and is a mean over directions unless one is named. Relaxation times were summed over a mesh of 10,625 wavevectors, except in the three lowest branches, which our own script summed over 6,000 distinct ones that crowd towards Γ. There the three- and four-phonon rates are interpolated, with the three-phonon ones near Γ calculated on meshes two and four times as fine. For longer waves than were calculated, both are taken to fall as the square of the frequency. What the full solution of the Boltzmann equation adds to the relaxation times' result was taken from a mesh of 2,025 wavevectors, and the tunnelling between branches was added."], "known_error": "This method missed our pass mark against measurements at 300 K. For 11 impurities that give few free carriers, r²SCAN's added thermal resistivity is typically off by a factor of 1.6, either way, where the mark was 1.5. The worst three are off by 2.5 to 3, and the conductivity itself typically by 22%. Of 21 pairs of their samples that differ clearly, 15 are in the right order. A twelfth impurity gave no result. No oxide is in that check. The change in the force constants is cut off beyond the nearest atoms, in every method alike. Against r²SCAN's own forces for a frozen sound wave, on ten dopants, that put the bonds' part of the scattering off by about 10% in the middle of the acoustic band, and by a typical factor of 1.5 (2.7 at worst) at the lowest frequencies tested, either way. Against published calculations of 12 defects, r²SCAN's added resistivity is within 40% for nine. For three shallow dopants it's about two to four times smaller than theirs, which we haven't explained."}, "results": {"r²SCAN": {"mean_conductivity_at_300_K_W_per_m_K": {"pure": 45.6, "1e17 per cm³": 45.6, "1e18 per cm³": 45.4, "1e19 per cm³": 43.8, "1e20 per cm³": 35.3, "1e21 per cm³": 17.7}, "defects_per_cm3_that_lower_it_by": {"a tenth": 3e+19, "half": 5.2e+20}, "with_1e20_defects_per_cm3": {"fall_at_300_K_percent": 23, "added_thermal_resistivity_at_300_K_m_K_per_kW": 6.4, "conductivity_at_300_K_with_part_of_the_scattering_W_per_m_K": {"the change of mass alone": 43.6, "the change of the bonds alone": 33.8}, "other_conductivities_W_per_m_K": {"across c, at 300 K": {"pure": 44.1, "with_defects": 35.3}, "along c, at 300 K": {"pure": 48.6, "with_defects": 35.4}, "at 200 K": {"pure": 77.9, "with_defects": 53.0}, "at 400 K": {"pure": 31.5, "with_defects": 26.1}, "at 600 K": {"pure": 18.9, "with_defects": 16.7}, "with boundaries that limit free paths to 20 nm, at 300 K": {"pure": 11.0, "with_defects": 10.1}, "with boundaries that limit free paths to 100 nm, at 300 K": {"pure": 22.2, "with_defects": 18.6}, "with boundaries that limit free paths to 1000 nm, at 300 K": {"pure": 36.3, "with_defects": 28.2}}, "below_which_half_of_the_heat_is_carried_by_relaxation_times_at_300_K": {"frequency_THz": {"pure": 2.4}, "free_path_nm": {"pure": 98}}, "mean_scattering_rates_of_phonons_at_300_K_per_ns": {"1.5 THz": {"by_the_defects": 5.6, "by_their_mass_alone": 0.13, "by_their_bonds_alone": 8.0, "in_the_pure_crystal": 14}, "2 THz": {"by_the_defects": 24, "by_their_mass_alone": 0.43, "by_their_bonds_alone": 46, "in_the_pure_crystal": 22}, "3 THz": {"by_the_defects": 28, "by_their_mass_alone": 4.9, "by_their_bonds_alone": 33, "in_the_pure_crystal": 72}, "4 THz": {"by_the_defects": 13, "by_their_mass_alone": 12, "by_their_bonds_alone": 14, "in_the_pure_crystal": 120}}}, "lowest_resonance": {"frequency_THz": 2.4}, "the_guest's_neighbours": [{"to": "3 O", "distance_Å": 2.19, "stretching_constant_eV_per_Å2": 7.0}, {"to": "1 O", "distance_Å": 2.22, "stretching_constant_eV_per_Å2": 5.9}], "Zn's_neighbours_in_the_pure_crystal": [{"to": "3 O", "distance_Å": 1.97, "stretching_constant_eV_per_Å2": 6.0}, {"to": "1 O", "distance_Å": 1.98, "stretching_constant_eV_per_Å2": 5.6}], "principal_stiffnesses_against_moving_that_atom_alone_eV_per_Å2": {"Ca": [10.8, 13.2, 13.2], "Zn in the pure crystal": [10.8, 11.5, 11.5]}}, "HSE06": {"mean_conductivity_at_300_K_W_per_m_K": {"pure": 51.5, "1e17 per cm³": 51.5, "1e18 per cm³": 51.4, "1e19 per cm³": 50.0, "1e20 per cm³": 41.6, "1e21 per cm³": 21.7}, "defects_per_cm3_that_lower_it_by": {"a tenth": 4e+19, "half": 6.4e+20}, "with_1e20_defects_per_cm3": {"fall_at_300_K_percent": 19, "added_thermal_resistivity_at_300_K_m_K_per_kW": 4.6, "conductivity_at_300_K_with_part_of_the_scattering_W_per_m_K": {"the change of mass alone": 49.4, "the change of the bonds alone": 39.8}, "other_conductivities_W_per_m_K": {"across c, at 300 K": {"pure": 50.4, "with_defects": 41.9}, "along c, at 300 K": {"pure": 53.7, "with_defects": 41.0}, "at 200 K": {"pure": 88.8, "with_defects": 64.1}, "at 400 K": {"pure": 35.4, "with_defects": 30.3}, "at 600 K": {"pure": 21.1, "with_defects": 19.1}, "with boundaries that limit free paths to 20 nm, at 300 K": {"pure": 11.0, "with_defects": 10.2}, "with boundaries that limit free paths to 100 nm, at 300 K": {"pure": 22.6, "with_defects": 19.4}, "with boundaries that limit free paths to 1000 nm, at 300 K": {"pure": 39.1, "with_defects": 31.5}}, "below_which_half_of_the_heat_is_carried_by_relaxation_times_at_300_K": {"frequency_THz": {"pure": 2.3}, "free_path_nm": {"pure": 140}}, "mean_scattering_rates_of_phonons_at_300_K_per_ns": {"1.5 THz": {"by_the_defects": 2.7, "by_their_mass_alone": 0.12, "by_their_bonds_alone": 3.5, "in_the_pure_crystal": 11}, "2 THz": {"by_the_defects": 9.8, "by_their_mass_alone": 0.37, "by_their_bonds_alone": 18, "in_the_pure_crystal": 18}, "3 THz": {"by_the_defects": 30, "by_their_mass_alone": 3.6, "by_their_bonds_alone": 37, "in_the_pure_crystal": 66}, "4 THz": {"by_the_defects": 13, "by_their_mass_alone": 11, "by_their_bonds_alone": 15, "in_the_pure_crystal": 130}}}, "lowest_resonance": {"frequency_THz": 2.8}, "the_guest's_neighbours": [{"to": "3 O", "distance_Å": 2.17, "stretching_constant_eV_per_Å2": 7.1}, {"to": "1 O", "distance_Å": 2.21, "stretching_constant_eV_per_Å2": 5.9}], "Zn's_neighbours_in_the_pure_crystal": [{"to": "3 O", "distance_Å": 1.98, "stretching_constant_eV_per_Å2": 5.6}, {"to": "1 O", "distance_Å": 1.99, "stretching_constant_eV_per_Å2": 5.2}], "principal_stiffnesses_against_moving_that_atom_alone_eV_per_Å2": {"Ca": [10.8, 13.2, 13.2], "Zn in the pure crystal": [10.6, 11.4, 11.4]}}, "PBEsol": {"mean_conductivity_at_300_K_W_per_m_K": {"pure": 44.0, "1e17 per cm³": 43.9, "1e18 per cm³": 43.8, "1e19 per cm³": 42.6, "1e20 per cm³": 35.4, "1e21 per cm³": 18.7}, "defects_per_cm3_that_lower_it_by": {"a tenth": 3.9e+19, "half": 6.5e+20}, "with_1e20_defects_per_cm3": {"fall_at_300_K_percent": 19, "added_thermal_resistivity_at_300_K_m_K_per_kW": 5.5, "conductivity_at_300_K_with_part_of_the_scattering_W_per_m_K": {"the change of mass alone": 42.1, "the change of the bonds alone": 34.1}, "other_conductivities_W_per_m_K": {"across c, at 300 K": {"pure": 42.8, "with_defects": 35.5}, "along c, at 300 K": {"pure": 46.3, "with_defects": 35.3}, "at 200 K": {"pure": 75.2, "with_defects": 54.2}, "at 400 K": {"pure": 30.4, "with_defects": 25.9}, "at 600 K": {"pure": 17.9, "with_defects": 16.2}, "with boundaries that limit free paths to 20 nm, at 300 K": {"pure": 10.4, "with_defects": 9.54}, "with boundaries that limit free paths to 100 nm, at 300 K": {"pure": 20.8, "with_defects": 17.8}, "with boundaries that limit free paths to 1000 nm, at 300 K": {"pure": 34.5, "with_defects": 27.9}}, "below_which_half_of_the_heat_is_carried_by_relaxation_times_at_300_K": {"frequency_THz": {"pure": 2.2}, "free_path_nm": {"pure": 110}}, "mean_scattering_rates_of_phonons_at_300_K_per_ns": {"1.5 THz": {"by_the_defects": 3.6, "by_their_mass_alone": 0.14, "by_their_bonds_alone": 5.0, "in_the_pure_crystal": 13}, "2 THz": {"by_the_defects": 16, "by_their_mass_alone": 0.47, "by_their_bonds_alone": 32, "in_the_pure_crystal": 22}, "3 THz": {"by_the_defects": 23, "by_their_mass_alone": 5.5, "by_their_bonds_alone": 27, "in_the_pure_crystal": 77}, "4 THz": {"by_the_defects": 13, "by_their_mass_alone": 14, "by_their_bonds_alone": 10, "in_the_pure_crystal": 120}}}, "lowest_resonance": {"frequency_THz": 2.5}, "the_guest's_neighbours": [{"to": "3 O", "distance_Å": 2.17, "stretching_constant_eV_per_Å2": 7.0}, {"to": "1 O", "distance_Å": 2.2, "stretching_constant_eV_per_Å2": 6.0}], "Zn's_neighbours_in_the_pure_crystal": [{"to": "4 O", "distance_Å": 1.97, "stretching_constant_eV_per_Å2": 5.6}], "principal_stiffnesses_against_moving_that_atom_alone_eV_per_Å2": {"Ca": [10.4, 12.6, 12.6], "Zn in the pure crystal": [10.4, 10.9, 10.9]}}}, "agreement": "At 300 K, 1e20 of these defects per cm³ lower the mean conductivity by 23% in r²SCAN, 19% in HSE06 and 19% in PBEsol. So the methods roughly agree on the added resistivity, whose largest value is 1.37 times the smallest. Beside that of the Zn that it replaces, the guest's mean stiffness is 10% higher in r²SCAN, 11% higher in HSE06 and 11% higher in PBEsol. In every method the change of the bonds alone scatters more than that of mass. The lowest resonance is at 2.4 THz in r²SCAN, 2.8 THz in HSE06 and 2.5 THz in PBEsol.", "structure": {"host": {"cell_in_Å": {"r²SCAN": {"a": 3.241, "c": 5.22}, "HSE06": {"a": 3.255, "c": 5.244}, "PBEsol": {"a": 3.236, "c": 5.225}}, "sites_in_r²SCAN": [["Zn", "2b", 0.3333, 0.6667, -0.0003], ["O", "2b", 0.3333, 0.6667, 0.3793]], "starting_structure": "a measured one from the Crystallography Open Database"}, "the_guest's_place_in_r²SCAN_as_fractions_of_the_cell": [0.333, 0.667, 0.989], "nearby_atoms_in_r²SCAN_in_Å_from_the_guest_with_x_along_a_and_y_in_the_plane_of_a_and_b": [["Ca", 0.0, 0.0, 0.0], ["O", 1.81, -1.04, -0.65], ["O", 0.0, 2.09, -0.65], ["O", -1.81, -1.05, -0.65], ["O", 0.0, 0.0, 2.22], ["O", 0.0, 0.0, -3.1], ["Zn", 1.67, -0.97, -2.6], ["Zn", 0.0, 1.93, -2.6], ["Zn", -1.67, -0.97, -2.6], ["Zn", -1.64, 2.86, 0.06], ["Zn", 1.66, -2.85, 0.06], ["Zn", 3.3, -0.01, 0.06], ["Zn", 1.64, 2.86, 0.06], ["Zn", -3.3, -0.01, 0.06], ["Zn", -1.66, -2.85, 0.06], ["Zn", 1.64, -0.95, 2.72], ["Zn", 0.0, 1.89, 2.72], ["Zn", -1.64, -0.95, 2.72]]}, "notes": {"on all the methods": ["These values are for this defect alone, spread at random, with no clusters or precipitates. The higher concentrations may be far more than the crystal can dissolve.", "Spin–orbit coupling is left out.", "In r²SCAN, the added resistivity at 1e20 per cm³ changes by 3.3% without the finest mesh of wavevectors, by relaxation times, and by 1.4% if the second neighbours' own force constants come from the strain alone.", "The pure crystal's own force constants and scattering rates were calculated once beforehand, in 715 core-hours, which the runs below leave out."]}, "run_times": ["r²SCAN relaxation in VASP, 3 runs (72 to 192 atoms): 1,195 to 2,374 s each on 32 vCPUs (AMD EPYC).", "r²SCAN relaxation in VASP (72 atoms): 164 s on 16 vCPUs (AMD EPYC).", "r²SCAN force constants in VASP, 2 runs (72 atoms): 1,656 to 3,598 s each on 16 vCPUs (AMD EPYC, Intel Xeon).", "the change in the force constants, and the supercell's stability, 8 runs: 1 to 2 s each on 4 vCPUs (AMD EPYC, Intel Xeon).", "r²SCAN force constants in VASP, 3 runs (192 atoms): 3,678 to 6,279 s each on 32 vCPUs (AMD EPYC, Intel Xeon).", "the T-matrix, and the Boltzmann equation in phono3py, 3 runs: 164 to 266 s each on 16 vCPUs (AMD EPYC, Intel Xeon).", "the scattering's phase shifts, for any resonances, 3 runs: 59 to 70 s each on 16 vCPUs (AMD EPYC).", "HSE06 relaxation in VASP (72 atoms): 790 s on 32 vCPUs (AMD EPYC).", "HSE06 force constants in VASP, 3 runs (72 atoms): 1,246 to 1,928 s each on 32 vCPUs (AMD EPYC).", "PBEsol relaxation in VASP (72 atoms): 211 s on 16 vCPUs (AMD EPYC).", "PBEsol force constants in VASP (72 atoms): 1,487 s on 16 vCPUs (AMD EPYC)."]}